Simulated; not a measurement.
{"formula": "CaRh4P2", "space_group": "P4_2/mnm", "property": "electric field gradients and quadrupole couplings", "method": {"name": "r²SCAN", "program": "dft", "known_error": "In our tests on 74 crystals, 83 quadrupole couplings of various elements lay typically 10% from the measured ones, and within 25% four times in five, though small ones can be far off."}, "notes": ["The gradients are for atoms at rest. Vzz is the tensor's principal value of largest size. A coupling is the size of eQVzz/h, for the isotope's tabulated quadrupole moment Q (Stone, IAEA, INDC(NDS)-0833, 2021)."], "caution": "Some of these results are doubtful; see the notes after them.", "structure": {"cell": {"a": 7.595, "c": 3.64}, "sites": [["Ca", "2a", 0, 0, 0], ["Rh", "8i", 0.1746, 0.571, 0], ["P", "4f", 0.2661, 0.2661, 0]], "relaxed_in": "r²SCAN", "starting_structure": "a calculated one from the Alexandria database"}, "values": {"sites": {"Ca": {"Vzz_1e21_V_per_m2": 2.6, "asymmetry": 0.99, "isotope": "43Ca", "quadrupole_coupling_size_MHz": 2.57, "highest_NQR_line_MHz": 0.492}, "Rh": {"Vzz_1e21_V_per_m2": -6.85, "asymmetry": 0.71}, "P": {"Vzz_1e21_V_per_m2": 1.36, "asymmetry": 0.65}}}, "ground_state": {"method": "r²SCAN", "program": "dft", "energy_above_hull_meV_per_atom": 44, "magnetic_order": "none"}, "notes_on_the_results": {"notes": ["At Rh and P, a coarser mesh of k-points may change the gradient by up to a quarter, or by 0.04 × 10²¹ V/m² where it is small.", "Where the asymmetry is near 1, Vzz's sign and axis say little."]}, "run_times": {"this_property": ["r²SCAN single point with electric field gradients (14 atoms, 882 k-points): 10 s on 16 vCPUs (Intel Xeon).", "r²SCAN single point with electric field gradients (14 atoms, 448 k-points): 46 s on 4 vCPUs (Intel Xeon).", "Together these used 5.7 vCPU-minutes."]}}